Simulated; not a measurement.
{"formula": "CsBi3Se5", "space_group": "Pnma", "property": "a calculation that gave no result", "of": "relaxed structure and ground state", "method": {"name": "r²SCAN", "program": "ABINIT 10.8.3", "in_general": "The crystal is relaxed with density functional theory in ABINIT, a plane-wave PAW code, using r²SCAN, a meta-GGA functional, with spin. DFT starts from a learned potential's guess (PET-MAD or PET-OMat) where that lies near the starting structure, and from the starting structure too where the guess goes far. A few collinear magnetic orders are tried wherever a moment survives, and the relaxation keeps the starting symmetry unless such an order lowers it. All this is at 0 K, for perfectly ordered crystals, without zero-point energy, spin–orbit coupling, a Hubbard U or long-range dispersion forces. ABINIT's PAW files are the JTH set, which was made with PBE."}, "notes": ["Its times may leave out other runs that it had begun."], "structure": {"relaxed_in": null, "starting_structure": "a measured one from the Crystallography Open Database", "before_relaxation": {"space_group": "Pnma", "cell": {"a": 22.74, "b": 4.171, "c": 12.472}, "sites": [["Cs", "4c", 0.212, 0.25, 0.0115], ["Bi", "4c", 0.0238, 0.25, 0.1366], ["Bi", "4c", 0.1237, 0.25, 0.6937], ["Bi", "4c", 0.4255, 0.25, 0.9062], ["Se", "4c", 0.0633, 0.25, 0.9154], ["Se", "4c", 0.1561, 0.25, 0.4714], ["Se", "4c", 0.3011, 0.25, 0.2526], ["Se", "4c", 0.388, 0.25, 0.6942], ["Se", "4c", 0.4808, 0.25, 0.139]]}}, "notes_on_the_results": {"notes": ["Our own script stopped ABINIT's run of band energies, because its log had been silent for 30 minutes. But ABINIT logs only the first k-point of such a run, so it was probably still working. That is listed as an error, though the stop was ours."]}, "run_times": {"this_calculation": ["The learned potential PET-MAD, first guess at the structure, which DFT may not use (36 atoms): 13 s on 4 vCPUs (AMD EPYC).", "ABINIT, r²SCAN single point, 2 runs (36 atoms): 23 min (20 k-points) and 34 min (6 k-points, spin-polarised, light settings) on 16 vCPUs.", "The learned potential PET-OMat, finite-difference Hessian to precondition DFT's relaxation (36 atoms): 13 s on 4 vCPUs (AMD EPYC).", "ABINIT, r²SCAN relaxation (36 atoms, 6 k-points, 3 steps): 38 min on 16 vCPUs (Intel Xeon).", "ABINIT, r²SCAN single point with band energies, unfinished, 2 runs (36 atoms): 54 min (10 k-points) and 57 min (20 k-points) on 16 vCPUs.", "Together these used 55 vCPU-hours."]}}